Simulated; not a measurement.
{"formula": "GdI2Br", "space_group": "C2/m", "property": "refractive index and optical absorption", "method": {"name": "r²SCAN+rVV10 by independent particles, moved to HSE06's gap, without excitons, local fields, phonons or spin–orbit coupling", "program": "dft", "known_error": "We have no test on magnets, and in our tests on 54 other crystals with direct gaps over 1.2 eV, it missed the refractive index measured below the gap by 3% on average."}, "notes": ["In a magnet one shift for all transitions is crude, and those within an ion's own shell, which colour many such crystals, are missing. Local fields would lower the index and the absorption most for light polarised perpendicular to its layers. In our tests on four layered semiconductors, that index less the one within the layers was 0.2 to 0.6 too high, so a large birefringence may be half the real one, and a small one many times too small or of the wrong sign. If p, d or f levels of I form a band edge, spin–orbit coupling mixes them, which can brighten a weak or forbidden transition, though not one that parity forbids. r²SCAN+rVV10 misplaces the f levels of Gd, so the transitions from or to them are unreliable.", "Spin–orbit coupling, which is left out, narrows the band gap by an estimated 0.29 eV, and may move the onsets by as much.", "The onsets share the error of HSE06's gap. In our tests on 150 semiconductors to which it gave 1 to 4 eV, HSE06 missed the measured gap by 0.3 eV on average, and was up to about 1 eV too narrow in ionic ones.", "Coordinates of k are in the reciprocal axes of the conventional cell.", "The remaining notes are on the crystal's structure and ground state.", "The gap of a halide in r²SCAN+rVV10 is typically 25 to 35% too narrow, by our tests.", "With spin–orbit coupling a gap in r²SCAN+rVV10 is usually too narrow, so it needn't be nearer the real one than the gap without.", "r²SCAN+rVV10 can choose the wrong magnetic order, or give one to a crystal that really has none."], "structure": {"cell": {"a": 7.546, "b": 12.703, "c": 7.321, "beta": 109.38}, "sites": [["Gd", "4g", 0, 0.1632, 0], ["I", "8j", 0.2487, 0.1681, 0.7461], ["Br", "4i", 0.2149, 0, 0.2337]], "relaxed_in": "r²SCAN+rVV10", "starting_structure": "a calculated one, made by putting other elements into a structure from the Materials Project or the Crystallography Open Database and relaxing it with the learned potential PET-OMat"}, "values": {"refractive_index_at_long_wavelengths": 1.96, "electronic_permittivity": 3.84, "refractive_index_at_589_nm": 2.02, "refractive_index_at_589_nm_by_polarisation": {"at 43° from c": 1.98, "along b": 2.02, "at 23° from a": 2.06}, "birefringence_at_long_wavelengths": 0.066, "birefringence_at_589_nm": 0.079, "abbe_number": 21, "onset_of_direct_absorption_at_1_per_μm_eV": 3.87, "onset_above_band_gap_eV": 0.23, "onset_of_direct_absorption_at_10_per_μm_eV": 4.71, "direct_absorption_at_589_nm_per_μm": 0, "efficiency_of_an_ideal_solar_cell_0.5_μm_thick_by_direct_absorption_percent": 0.2}, "ground_state": {"method": "r²SCAN+rVV10", "program": "dft", "energy_above_hull_meV_per_atom": 18, "magnetic_order": "antiferromagnetic"}, "notes_on_the_results": {"notes": ["Every transition is moved up by 1.16 eV, which makes the least direct gap 3.70 eV, as in HSE06. The band gap in HSE06 is 3.64 eV, and without phonons nothing is absorbed between the two.", "The transition across r²SCAN+rVV10's least direct gap, at the zone-boundary point k = (0, 1, 0), is forbidden or nearly so: its Kane energy 2|p|²/m is under 0.01 eV. The first transition at that point whose mean Kane energy is 1 eV or more lies 1.52 eV higher.", "The polarisations' onsets lie close together: their spread, from where one reaches 1 per μm to where all do, is 0.02 eV.", "Up to 11 eV, the mean ε₂, smoothed by 0.1 eV, has peaks of 4.5 at 5.4 eV and 5.3 at 9.3 eV."]}, "run_times": {"this_property": ["HSE06 single point with band energies (8 atoms, 3×3×3 k-mesh, bands at 5 k-points, spin-polarised): 45 s on 16 vCPUs (Intel Xeon).", "r²SCAN+rVV10 single point with independent-particle optics (8 atoms, 5×5×5 k-mesh, 139 bands, k·p interpolation between the k-points, spin-polarised): 56 s on 16 vCPUs (AMD EPYC).", "r²SCAN+rVV10 single point with independent-particle optics (8 atoms, 5×5×5 k-mesh, 1 k-point for the optics, 46 empty bands, spin-polarised): 2.0 min on 16 vCPUs (Intel Xeon).", "Together these used 59 vCPU-minutes."]}}